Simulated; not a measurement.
{"formula": "Sc3AlN", "space_group": "Pm-3m", "property": "vacancy", "of": {"defect": "N vacancy", "charge": 0}, "method": {"name": "r²SCAN supercell, relaxed in a fixed cell", "program": "dft", "known_error": "In 25 pure metals the vacancy's energy was 0.3 eV from the measured one on average and up to 1.1 eV off; no alloy or metallic compound was checked, and of magnetic compounds only two oxides, whose O vacancies were 0.3 and 0.9 eV too high."}, "notes": ["It is in a supercell of 50 atoms that repeats every 9.8 Å.", "In the compound the chemical potential of N is at most its element's, and wherever it is lower, the vacancy costs less by as much."], "structure": {"cell": {"a": 4.404}, "sites": [["Sc", "3c", 0, 0.5, 0.5], ["Al", "1a", 0, 0, 0], ["N", "1b", 0.5, 0.5, 0.5]], "relaxed_in": "r²SCAN", "starting_structure": "a calculated one, made by putting other elements into a structure from the Materials Project or the Crystallography Open Database and relaxing it with the learned potential PET-OMat"}, "values": {"formation_energy_with_its_atom_put_in_its_element_eV": 5.35, "the_same_with_no_atom_moved_eV": 5.43, "element_as": "N₂ molecules", "change_of_net_moment_muB": 0.0}, "ground_state": {"method": "r²SCAN", "program": "dft", "energy_above_hull_meV_per_atom": 0, "magnetic_order": "none"}, "notes_on_the_results": {"notes": ["Relaxing moves the nearest atoms: 6 Sc by 0.04 Å outwards.", "A learned potential (PET-OMat) gave DFT its first guess, and found no other low minimum by pushing the atoms around this vacancy."]}, "run_times": {"this_property": ["The learned potential PET-OMat, relaxations of a supercell with a vacancy (49 atoms, 1 defect position): 39 s on 16 vCPUs (AMD EPYC).", "r²SCAN relaxation in a fixed cell, 2 runs (3×3×3 k-mesh, 4 steps): 28 s (49 atoms) and 34 s (50 atoms) on 16 vCPUs.", "r²SCAN single point, 4 runs (49 atoms): from 24 s (3×3×3 k-mesh) to 2.2 min (3×3×3 k-mesh, spin-polarised) on 16 vCPUs, summing to 5.8 min.", "r²SCAN single point, 2 runs (5 atoms): 11 s (270 k-points) and 23 s (1,800 k-points) on 4 vCPUs.", "Together these used 2.0 vCPU-hours.", "Its runs, timed or not, include those on the perfect crystal, but not any shared ones behind its element's energy."]}}